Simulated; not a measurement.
{"formula": "MgRh3Ir2", "space_group": "C2/m", "property": "orbital make-up of the electronic states", "method": {"name": "r²SCAN, with Löwdin's projections of the states", "program": "our DFT code", "known_error": "In our tests on 61 crystals, our DFT code and VASP agreed within 0.05 eV on a centre and 1 point on a share nine times in ten, but another choice of orbitals often changes a share by 10 to 60% of itself, and typically moves a centre by 0.1 eV, or by 0.3 for an early metal's d and 0.7 for a metal's p."}, "notes": ["Our DFT code projects the states on free atoms' orbitals, made orthogonal by Löwdin's method, and our own script averages over energy, so counts and shares are approximate.", "A shell's centre is the mean energy of the middle 80% of its filled states, over all its element's atoms, and its marks are the means around their 10% and 90% points. Its count includes its share of the bonds, so a formally empty shell has one too.", "Energies are from the Fermi level, and states are counted down to −12 eV. A shell may have gaps between its marks, so its centre is a mean and needn't be a level. Weight in a distant band can pull a mark far out, and the centre too.", "Densities of states are of both spins, and are converged to about 5%, except beside narrow peaks and in dips. Those at the Fermi level are averaged over about 0.1 eV, so beside a steep edge they take in its tail.", "The rest of the states lies in shells that aren't named, such as most elements' outer s, or in no orbital, as between the atoms. Most metals' empty p shells aren't projected on, so their neighbours' counts and shares take in part of that weight.", "These states are calculated without spin–orbit coupling, which would split Ir 5d."], "structure": {"cell": {"a": 13.345, "b": 2.733, "c": 4.684, "beta": 95.77}, "sites": [["Mg", "2a", 0, 0, 0], ["Rh", "2d", 0, 0.5, 0.5], ["Rh", "4i", 0.3307, 0, 0.1114], ["Ir", "4i", 0.1663, 0, 0.3959]], "relaxed_in": "r²SCAN", "starting_structure": "a calculated one from the Alexandria database"}, "values": {"filled_shells": {"Rh 4d": {"electrons_per_atom": 8.3, "centre_eV": -2.95, "lower_mark_eV": -5.5, "upper_mark_eV": -0.7}, "Ir 5d": {"electrons_per_atom": 7.9, "centre_eV": -3.58, "lower_mark_eV": -6.0, "upper_mark_eV": -0.8}}, "states_at_the_fermi_level_per_eV_per_atom": 0.93, "mean_states_per_eV_per_atom_in_ranges_from_the_fermi_level": {"−1.5 to 0 eV": 1.05, "−0.3 to 0 eV": 0.77, "0 to 0.3 eV": 1.05, "0 to 1.5 eV": 0.81}, "shares_at_the_fermi_level_percent": {"Rh 4d": 54, "Ir 5d": 39, "the rest": 7}, "states_at_the_fermi_level_per_eV_per_atom_of_its_element": {"Rh 4d": 1.01, "Ir 5d": 1.09}}, "ground_state": {"method": "r²SCAN", "program": "our DFT code", "energy_above_hull_meV_per_atom": 58, "magnetic_order": "none"}, "notes_on_the_results": {"notes": ["Within 1.5 eV of the Fermi level the density of states, per eV and atom and averaged over about 0.1 eV, is highest (1.30) at −1.05 eV. Within 1.5 eV of the Fermi level it is lowest (0.31) at +1.45 eV."]}, "run_times": {"this_property": ["Our DFT code, r²SCAN single point with density of states (6 atoms, 1,352 k-points, 8,064-point k-mesh for the density of states): 49 s on 16 vCPUs (AMD EPYC)."]}}